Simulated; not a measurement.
{"formula": "Y2AgZn3Ga4", "space_group": "P-4m2", "property": "electric field gradients and quadrupole couplings", "method": {"name": "r²SCAN", "program": "dft", "known_error": "In our tests on 74 crystals, 83 quadrupole couplings of various elements lay typically 10% from the measured ones, and within 25% four times in five, though small ones can be far off."}, "notes": ["The gradients are for atoms at rest. Vzz is the tensor's principal value of largest size. A coupling is the size of eQVzz/h, for the isotope's tabulated quadrupole moment Q (Stone, IAEA, INDC(NDS)-0833, 2021). A site's number counts its element's sites in the structure's order."], "caution": "Some of these results are doubtful; see the notes after them.", "values": {"sites": {"Y": {"Vzz_1e21_V_per_m2": 4.03, "asymmetry": 0.12}, "Ag": {"Vzz_1e21_V_per_m2": -3.29, "asymmetry": 0.0}, "Zn1": {"Vzz_1e21_V_per_m2": -1.53, "asymmetry": 0.0, "isotope": "67Zn", "quadrupole_coupling_size_MHz": 4.5, "highest_NQR_line_MHz": 1.35}, "Zn2": {"Vzz_1e21_V_per_m2": -0.75, "asymmetry": 0.19, "isotope": "67Zn", "quadrupole_coupling_size_MHz": 2.22, "highest_NQR_line_MHz": 0.662}, "Ga1": {"Vzz_1e21_V_per_m2": -6.05, "asymmetry": 0.0, "Vzz_axis": "along c", "isotope": "69Ga", "quadrupole_coupling_size_MHz": 25.0, "highest_NQR_line_MHz": 12.5}, "Ga2": {"Vzz_1e21_V_per_m2": -5.86, "asymmetry": 0.0, "Vzz_axis": "along c", "isotope": "69Ga", "quadrupole_coupling_size_MHz": 24.2, "highest_NQR_line_MHz": 12.1}, "Ga3": {"Vzz_1e21_V_per_m2": 0.24, "asymmetry": 0.7, "Vzz_axis": "at right angles to c", "isotope": "69Ga", "quadrupole_coupling_size_MHz": 0.975, "highest_NQR_line_MHz": 0.526}}}, "structure": {"cell": {"a": 4.127, "c": 10.766}, "sites": [["Y", "2g", 0, 0.5, 0.2531], ["Ag", "1a", 0, 0, 0], ["Zn", "1b", 0.5, 0.5, 0], ["Zn", "2g", 0, 0.5, 0.6372], ["Ga", "1c", 0.5, 0.5, 0.5], ["Ga", "1d", 0, 0, 0.5], ["Ga", "2g", 0, 0.5, 0.8586]], "relaxed_in": "r²SCAN", "starting_structure": "a calculated one from the Alexandria database"}, "ground_state": {"method": "r²SCAN", "program": "dft", "energy_above_hull_meV_per_atom": 42, "magnetic_order": "none"}, "notes_on_the_results": {"notes": ["At Ga3, a coarser mesh of k-points changes the gradient by 15%.", "By Löwdin's projections, Ga1's p orbital along the axis of Vzz holds 1.08 electrons, and the two across it 0.81 each on average; Ga2's p orbital along the axis of Vzz holds 1.08 electrons, and the two across it 0.81 each on average; Ga3's p orbital along the axis of Vzz holds 1.04 electrons, and the two across it 1.01 each on average. These counts move charge from anions to cations, so they compare only between sites with like neighbours, and to about 0.03 electron. In our tests such counts followed large changes of a gradient, but not always those of about 10%.", "At Y, Ag, Zn1 and Zn2, a coarser mesh of k-points may change the gradient by up to a quarter, or by 0.04 × 10²¹ V/m² where it is small."]}, "run_times": {"this_property": ["r²SCAN single point with electric field gradients (10 atoms, 2,250 k-points): 35 s on 16 vCPUs (AMD EPYC).", "r²SCAN single point with electric field gradients (10 atoms, 968 k-points): 54 s on 4 vCPUs (AMD EPYC).", "r²SCAN single point (10 atoms, 486 k-points): 50 s on 4 vCPUs (AMD EPYC).", "Together these used 16 vCPU-minutes."]}}